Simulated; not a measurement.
{"material": "AlN with In on 8.33% of the cation sites, as a (0001) film at -2% biaxial strain", "series": ["AlN with 4 X on cation sites, in a cell of 48 formula units, as a film at -2% strain: the element X changes", "AlN with 4 In on cation sites, in a cell of 48 formula units, as a film: the strain changes", "AlN with n In on cation sites, in a cell of 48 formula units, as a film at -2% strain: the number n changes"], "method": "Plane-wave PAW DFT in our DFT code, with static nuclei, in a neutral periodic cell of 48 formula units, Al44In4N48. Structures were searched with the learned potential PET-MAD, which also proposed the steps, and relaxed on r²SCAN+rVV10's forces at the k-point (¼, ¼, ¼). Values in r²SCAN, PBEsol and LDA are each relaxed again in that functional, on its own lattice, and HSE06's are single points on the r²SCAN+rVV10 structures. Energies, gaps and charges are taken on four k-points that include Γ, after a search for lower electronic states, which also tries spin in the main method, and in the others if the gap is narrow. A gap is between the last filled and the first empty level there, a defect's included. The smooth cutoff is centred at 570 eV, or 510 eV in HSE06. The film is a bulk cell with no surfaces, whose plane is held at this strain from the same composition's stress-free wurtzite phase (positive is tensile). Its height is free. The cations are in one fixed quasi-random arrangement. Coordinations are Hoppe's effective ones, with their weighted bond lengths. The dopants' and vacancies' sites aren't searched again in the reversed state, so it can differ in energy. Uniform reversal is a climbing elastic band on which the columns of atoms along c are held in step. The atoms are otherwise free. A barrier is its top over the starting state. That top wasn't tested for a second unstable direction, so a lower way may lie beside it. The polarisation is half the charge that a reversal moves along c, by Berry phases. Those phases, and the images' and the reversed state's energies, are at (¼, ¼, ¼). The steepest slope is the field along c at which the band's own path would run downhill throughout. Nothing is relaxed in a field, so it only estimates the intrinsic coercive field. Real films switch by nuclei and moving walls, at lower fields. The free path holds no atoms, and its barrier depends on the cell's size. It was searched with PET-MAD, on which its way between the saddles rests. The other methods have only the saddle that is highest in the main one.", "known_errors": ["The checks against measurements give mean differences, for r²SCAN+rVV10 unless another method is named. Our marks were set beforehand. A value's is in brackets, and changes between compositions or stresses have to be within 50% of their size, with 80% going the right way.", "The polarisation, against the remanent one of AlScN, AlBN, AlYN, AlGdN, GaScN and ZnMgO films: 7% off on 15 values (mark 10%); the changes are 37% off; 6 of 6 go the right way. This met our marks.", "The steepest slope of a uniform reversal's energy against its polarisation, in stress-free cells, against alloy films' coercive fields: 4.0 times as large on 9 values (mark 50%). This missed our marks. In clamped AlScN it's 6 times. Films switch by nuclei and moving walls.", "That slope's relative changes, against those of coercive fields: the changes are 39% off; 12 of 14 go the right way. This met our marks.", "Barriers have no measured values. Other dopants weren't checked, nor the effects of vacancies.", "VASP's r²SCAN+rVV10 differs by 1% on 6 barriers (of 228 meV per formula unit on average).", "In undoped crystals, on 24 barriers (of 409 meV per formula unit on average), the differences from the RPA are 3% for r²SCAN+rVV10, 4% for r²SCAN, 8% for PBEsol, 4% for LDA and 2% for HSE06.", "The free path is searched twice, the second time harder, and the lower sound one is kept. ", "Our DFT code warns that the Berry phases' mesh is coarse, but 2×2×4 k-points changed 7 polarisations by 0.2% at most.", "Another quasi-random arrangement of the dopants changed 12 uniform barriers by 4% on average, and 19 meV per formula unit at most."], "starting_state": {"r²SCAN+rVV10": {"a_A": 3.076, "c_A": 5.092, "c_over_a": 1.656, "mean_u": 0.3756, "least_and_most_buckling_of_a_column_A": [0.53, 0.69], "volume_per_cation_site_A3": 20.86, "by_element": {"Al": {"coordination": 4.0, "bond_A": 1.876, "bader_charge_e": 2.5}, "In": {"coordination": 4.0, "bond_A": 2.086, "bader_charge_e": 1.55}, "N": {"coordination": 3.9, "bond_A": 1.884, "bader_charge_e": -2.42}}, "mean_stress_in_the_plane_GPa": -10.0}, "gap_eV": {"r²SCAN+rVV10": 4.23, "HSE06": 5.02}}, "uniform_reversal": {"by the layered hexagonal structure": {"motion": "Each buckled layer flattens, and buckles the other way.", "barrier_meV_per_formula_unit": {"r²SCAN+rVV10": 641.6, "r²SCAN": 640.0, "PBEsol": 602.1, "LDA": 622.9, "HSE06": 634.0}, "polarisation_uC_per_cm2": {"r²SCAN+rVV10": 142.1, "r²SCAN": 141.8, "PBEsol": 141.5, "LDA": 144.0}, "steepest_slope_as_a_field_there_and_back_MV_per_cm": {"r²SCAN+rVV10": [49.8, 49.8], "r²SCAN": [49.9, 49.9], "PBEsol": [46.5, 46.4], "LDA": [48.4, 48.3]}, "reversed_state's_energy_meV_per_formula_unit": {"r²SCAN+rVV10": 0.1, "r²SCAN": 0.1, "PBEsol": 0.0, "LDA": 0.0}, "r²SCAN+rVV10": {"anions'_mean_travel_against_the_cations_A": 1.267, "effective_charge_of_an_anion_over_that_travel_e": -2.92, "images": {"charge_switched_uC_per_cm2": [0.0, 7.4, 21.6, 44.3, 73.8, 107.6, 142.1, 176.7, 210.5, 240.4, 262.9, 276.9, 284.3], "energy_meV_per_formula_unit": [0.0, 25.8, 103.2, 242.5, 426.5, 583.6, 641.9, 583.6, 426.3, 239.4, 102.1, 25.8, 0.1], "largest_force_left_eV_per_A": 0.02}}, "top": {"r²SCAN+rVV10": {"a_A": 3.076, "c_A": 4.663, "c_over_a": 1.516, "mean_u": 0.5, "least_and_most_buckling_of_a_column_A": [0.0, 0.0], "volume_per_cation_site_A3": 19.1, "by_element": {"Al": {"coordination": 3.2, "bond_A": 1.769, "bader_charge_e": 2.52}, "In": {"coordination": 3.4, "bond_A": 1.992, "bader_charge_e": 1.64}, "N": {"coordination": 3.1, "bond_A": 1.776, "bader_charge_e": -2.45}}, "mean_stress_in_the_plane_GPa": -48.3}, "gap_eV": {"r²SCAN+rVV10": 3.64, "HSE06": 4.36}}}}, "lowest_free_path_found": {"search": "PET-MAD relaxed 10 paths, towards 1 reversed state. The one that was kept, by its r²SCAN+rVV10 top, began as the route by the layered hexagonal structure, taken by single columns. It has 22 high summits in PET-MAD, of which r²SCAN+rVV10 refined 1.", "barrier_meV_per_formula_unit": {"r²SCAN+rVV10": 100.7, "r²SCAN": 95.7, "PBEsol": 99.1, "LDA": 103.5, "HSE06": 96.0}, "r²SCAN+rVV10": {"barrier_eV_per_cell": 4.83, "barrier_over_the_lowest_uniform_one": 0.16, "columns_at_the_top": {"under a fifth of the way": 10, "on their way": 1, "over four fifths of the way": 13}}, "top": {"r²SCAN+rVV10": {"a_A": 3.076, "c_A": 5.204, "c_over_a": 1.692, "mean_u": 0.5183, "least_and_most_buckling_of_a_column_A": [-0.71, 0.74], "volume_per_cation_site_A3": 21.31, "by_element": {"Al": {"coordination": 3.9, "bond_A": 1.868, "bader_charge_e": 2.5}, "In": {"coordination": 4.0, "bond_A": 2.083, "bader_charge_e": 1.58}, "N": {"coordination": 3.8, "bond_A": 1.875, "bader_charge_e": -2.42}}, "mean_stress_in_the_plane_GPa": -10.9}, "gap_eV": {"r²SCAN+rVV10": 3.61, "HSE06": 4.38}}}, "changes": {"from": "AlN with In on 8.33% of the cation sites, as a (0001) film at 0% biaxial strain", "the barrier to uniform reversal by the layered hexagonal structure, in meV per formula unit": {"r²SCAN+rVV10": 168.5, "r²SCAN": 163.4, "PBEsol": 165.5, "LDA": 173.8, "HSE06": 165.4, "methods_agree_on_the_sign": "yes"}, "the barrier on the lowest free path found, in meV per formula unit": {"r²SCAN+rVV10": 7.2, "r²SCAN": 6.4, "PBEsol": 7.5, "LDA": 7.9, "HSE06": 6.4, "methods_agree_on_the_sign": "yes"}, "the polarisation that reverses by the layered hexagonal structure, in μC/cm²": {"r²SCAN+rVV10": 9.6, "r²SCAN": 9.6, "PBEsol": 9.8, "LDA": 10.1, "methods_agree_on_the_sign": "yes"}}, "r²SCAN+rVV10_structure_at_the_top_by_the_layered_hexagonal_structure": {"cell_A": [[9.227, 0.0, 0.0], [0.0, 10.654, 0.0], [0.0, 0.0, 9.327]], "fractional_positions": {"Al": "0.9993 0.0010 0.9717; 0.1655 0.2508 0.9728; 0.0019 0.1673 0.2122; 0.1644 0.4182 0.2082; 0.9941 0.0022 0.4662; 0.1614 0.2496 0.4636; 0.0004 0.1677 0.7249; 0.1615 0.4146 0.7279; 0.9986 0.4998 0.9640; 0.1636 0.7501 0.9681; 0.0027 0.6648 0.2137; 0.1640 0.9146 0.2099; 0.9934 0.5001 0.4746; 0.1600 0.7490 0.4704; 0.0001 0.6652 0.7259; 0.1620 0.9166 0.7277; 0.3315 0.9992 0.9697; 0.5013 0.2476 0.9792; 0.3304 0.1675 0.2048; 0.4989 0.4128 0.2131; 0.5062 0.2459 0.4540; 0.3289 0.1631 0.7322; 0.3328 0.5002 0.9688; 0.5005 0.7517 0.9600; 0.3295 0.6679 0.2031; 0.4991 0.9220 0.2094; 0.5044 0.7515 0.4815; 0.3299 0.6734 0.7350; 0.5013 0.9188 0.7305; 0.6688 0.9994 0.9651; 0.8341 0.2490 0.9733; 0.6692 0.1644 0.2105; 0.8379 0.4128 0.2111; 0.6735 0.0015 0.4744; 0.8343 0.2493 0.4630; 0.6719 0.1624 0.7258; 0.8367 0.4132 0.7263; 0.6681 0.4992 0.9681; 0.8345 0.7510 0.9612; 0.8355 0.9212 0.2161; 0.6748 0.4999 0.4686; 0.8362 0.7516 0.4812; 0.6691 0.6703 0.7230; 0.8371 0.9181 0.7238", "In": "0.3320 0.0000 0.4688; 0.5000 0.4111 0.7156; 0.3311 0.5033 0.4676; 0.6668 0.6696 0.2207", "N": "0.0010 0.0030 0.2127; 0.1658 0.2520 0.2098; 0.9991 0.1657 0.4686; 0.1482 0.4107 0.4648; 0.0004 0.0030 0.7251; 0.1667 0.2497 0.7265; 0.9999 0.1671 0.9686; 0.1653 0.4171 0.9716; 0.9987 0.5007 0.2127; 0.1650 0.7486 0.2099; 0.9985 0.6634 0.4760; 0.1469 0.9101 0.4647; 0.9988 0.4992 0.7258; 0.1626 0.7523 0.7286; 0.9981 0.6656 0.9637; 0.1646 0.9165 0.9729; 0.3303 0.0011 0.2076; 0.5002 0.2453 0.2103; 0.3327 0.1851 0.4647; 0.5173 0.4101 0.4535; 0.3298 0.9968 0.7309; 0.5008 0.2274 0.7225; 0.3320 0.1668 0.9724; 0.4996 0.4151 0.9751; 0.3333 0.5009 0.2069; 0.4828 0.7604 0.2127; 0.3330 0.6874 0.4732; 0.5186 0.9126 0.4768; 0.3170 0.5087 0.7300; 0.5003 0.7509 0.7288; 0.3327 0.6683 0.9652; 0.5005 0.9188 0.9629; 0.6674 0.9987 0.2122; 0.8354 0.2476 0.2172; 0.6706 0.1647 0.4623; 0.8340 0.4136 0.4692; 0.6704 0.9979 0.7274; 0.8336 0.2485 0.7192; 0.6689 0.1658 0.9740; 0.8345 0.4141 0.9681; 0.6691 0.4850 0.2093; 0.8517 0.7597 0.2241; 0.6686 0.6656 0.4818; 0.8339 0.9166 0.4733; 0.6823 0.5068 0.7271; 0.8363 0.7524 0.7183; 0.6677 0.6677 0.9615; 0.8346 0.9163 0.9667"}}, "run_times": ["one route's r²SCAN+rVV10 relaxations and elastic bands in our DFT code, with starts and steps from PET-MAD (96 atoms): 1,110 s on 8 vCPUs (Intel Xeon).", "a search for paths with PET-MAD, and its r²SCAN+rVV10 saddles in our DFT code, 2 runs (96 atoms): 3,728 to 5,666 s each on 16 vCPUs (Intel Xeon).", "r²SCAN+rVV10 single points in our DFT code, with a search for lower electronic states and Bader charges (96 atoms): 321 s on 8 vCPUs (AMD EPYC).", "the phases, bands and saddle relaxed again in r²SCAN, in our DFT code, with steps from PET-MAD (96 atoms): 1,049 s on 8 vCPUs (Intel Xeon).", "r²SCAN single points in our DFT code, with a search for lower electronic states (96 atoms): 156 s on 8 vCPUs (Intel Xeon).", "the phases, bands and saddle relaxed again in PBEsol, in our DFT code, with steps from PET-MAD (96 atoms): 257 s on 8 vCPUs (AMD EPYC).", "PBEsol single points in our DFT code, with a search for lower electronic states (96 atoms): 47 s on 8 vCPUs (Intel Xeon).", "the phases, bands and saddle relaxed again in LDA, in our DFT code, with steps from PET-MAD (96 atoms): 564 s on 8 vCPUs (Intel Xeon).", "LDA single points in our DFT code, with a search for lower electronic states (96 atoms): 76 s on 8 vCPUs (Intel Xeon).", "HSE06 single points in our DFT code, with a search for lower electronic states (96 atoms): 438 s on 16 vCPUs (Intel Xeon).", "r²SCAN+rVV10 single points in our DFT code, with a search for lower electronic states and Berry phases (96 atoms): 305 s on 8 vCPUs (Intel Xeon).", "r²SCAN single points in our DFT code, with a search for lower electronic states and Berry phases (96 atoms): 238 s on 8 vCPUs (Intel Xeon).", "PBEsol single points in our DFT code, with a search for lower electronic states and Berry phases (96 atoms): 71 s on 8 vCPUs (AMD EPYC).", "LDA single points in our DFT code, with a search for lower electronic states and Berry phases (96 atoms): 106 s on 8 vCPUs (AMD EPYC)."]}